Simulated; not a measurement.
{"formula": "Cs3CeF6", "space_group": "Fm-3m", "property": "lattice thermal conductivity", "of": {"temperature_K": 300}, "method": {"name": "harmonic phonons by finite displacements in r²SCAN+U", "program": "Our DFT code for the forces and phonopy 4.13 for the interpolation, with our own scripts for the force constants and sums", "known_error": "In our tests of r²SCAN, 11 of 136 crystals with a measured structure had an imaginary mode, and in 7 crystals whose lowest mode was at 20i to 73i cm⁻¹, VASP's lay within 9 cm⁻¹ of it."}, "notes": ["The remaining notes are on the crystal's structure and ground state.", "A real form can lie above another if it is made at high pressure or temperature. DFT can also misrank two forms, as r²SCAN puts rutile above anatase, and hcp Co above bcc.", "In our tests on UO₂, CeO₂ and CeF₃, the gap in r²SCAN+U was about 1 to 3 eV too narrow (against the measured gaps in Chen and Kaltsoyannis, J. Phys. Chem. C 126, 11426, 2022; Lukens et al., Chemical Science, 2023; and Itoh et al., Journal of Luminescence, 2009).", "r²SCAN+U can choose the wrong magnetic order, or give one to a crystal that really has none."], "caution": "Some of these results are doubtful; see the notes after them.", "values": {"conductivity_W_per_m_K": null}, "structure": {"cell": {"a": 10.177}, "sites": [["Cs", "4a", 0, 0, 0], ["Cs", "8c", 0.25, 0.25, 0.25], ["Ce", "4b", 0.5, 0.5, 0.5], ["F", "24e", 0.2755, 0, 0]], "relaxed_in": "r²SCAN+U (U = 1 eV on Ce)", "starting_structure": "a calculated one from the Materials Project"}, "ground_state": {"method": "r²SCAN+U", "program": "our DFT code", "energy_above_hull_meV_per_atom": 65, "magnetic_order": "ferromagnetic", "kind_of_order_is_decided_in_this_method": false}, "notes_on_the_results": {"notes": ["No conductivity was calculated, since the Boltzmann equation needs every phonon to be real.", "There are imaginary modes at 3 of the 3 wavevectors that were calculated. The lowest calculated mode is 93i cm⁻¹ at Γ. It has 100% of its kinetic energy on F. F moves furthest. So the crystal would distort at 0 K, unless zero-point motion prevents it. Heat can make such a structure stable, which harmonic phonons can't show.", "The remaining notes are on the crystal's structure and ground state.", "Another structure of this formula, one built by analogy with a form of Cs₃LaBr₆, in space group P2_1/c, lies 55 meV per atom below the crystal.", "The magnetic order is undecided, since the lowest states are too close to rank with confidence. The spins lie 7.2 Å or more apart and hardly couple, so they would be paramagnetic at all but the lowest temperatures."]}, "run_times": {"this_property": ["Our DFT code, r²SCAN+U single point (10 atoms, 128 k-points, spin-polarised): 41 s on 4 vCPUs (AMD EPYC).", "Our DFT code, r²SCAN+U single point, 12 runs (spin-polarised): from 72 s (10 atoms, 128 k-points) to 3.2 min (20 atoms, 64 k-points) on 16 vCPUs, summing to 28 min.", "Our DFT code, PBEsol+U single point, 5 runs (10 atoms, spin-polarised): from 4 s (3×3×3 k-mesh, light settings) to 17 s (6×6×6 k-mesh) on 4 vCPUs (AMD EPYC), summing to 50 s.", "Our DFT code, PBEsol+U search for the lowest filling of the orbitals, 2 runs (10 atoms, 2×2×2 k-mesh, spin-polarised, light settings): 5 to 7 s each on 4 vCPUs (AMD EPYC).", "Our DFT code, PBEsol+U relaxation (10 atoms, 4×4×4 k-mesh, spin-polarised, 5 steps): 30 s on 4 vCPUs (AMD EPYC).", "Our DFT code, PBEsol+U single point with band energies, 2 runs (10 atoms, 6×6×6 k-mesh, spin-polarised): 20 s (bands at 21 k-points) and 20 s (bands at 12 k-points) on 4 vCPUs (AMD EPYC).", "Our DFT code, PBEsol+U DFPT permittivity and Born charges with their ground state (10 atoms, 4×4×4 k-mesh, spin-polarised): 23 s on 16 vCPUs (AMD EPYC).", "phonopy, phonon spectrum and thermal properties from given force constants (10 atoms): 2 s on 4 vCPUs (AMD EPYC).", "phonopy, phonon density of states from given force constants (10 atoms): 2 s on 4 vCPUs (Intel Xeon).", "Together these used 7.7 vCPU-hours."]}}